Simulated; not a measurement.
{"formula": "VCo8", "space_group": "I4/mmm", "property": "magnetic ground state among collinear orders", "method": {"name": "r²SCAN", "program": "dft", "known_error": "On metals of V to Ni other than oxides and halides in our tests, it told rightly whether a magnet has a net moment or is an antiferromagnet in 82 of 96, made strong magnets' net moments 14% too large on average, and gave moments to 13 of 22 that have no magnetic order."}, "notes": ["The moments are spins alone, and a site's is that within a sphere whose radius is about 0.4 of its atom's shortest bond.", "A label such as Co1 counts that element's sites, in the structure's order.", "Moments that are too large can reverse the polarisation's sign, as they do in iron.", "r²SCAN puts the magnetic metals Cr, Fe and Co too low in energy beside many of their compounds, so one that has been made can seem unstable, most of all where that element is among its competing phases.", "In our tests r²SCAN made most magnetic metals' net moments too large, a few by over half. A weak moment can be several times too large, and even a large one may not be real."], "caution": "Some of these results are doubtful; see the notes after them.", "values": {"magnetic_order": "ferrimagnetic", "kind_of_order_is_decided_in_this_method": true, "net_moment_μB_per_formula_unit": 11.69, "magnetisation_T": 1.37, "site_moments_μB": {"V": -1.46, "Co1": 1.76, "Co2": 1.79}, "spin_polarisation_at_fermi_level_percent": -63, "list_of_orders": [{"order": "the ground state's order (spins opposed in none of the Co2–Co2 pairs at 2.46 Å, none of the Co1–Co1 pairs at 2.47 Å, none of the Co2–Co2 pairs at 2.48 Å and all of the Co1–V pairs at 2.51 Å)", "energy_meV_per_magnetic_atom": 0}, {"order": "spins opposed in all of the Co2–Co2 pairs at 2.46 Å, half of the Co1–Co1 pairs at 2.47 Å, half of the Co2–Co2 pairs at 2.48 Å and all of the Co1–V pairs at 2.51 Å", "energy_meV_per_magnetic_atom": 131}, {"order": "spins opposed in none of the Co2–Co2 pairs at 2.46 Å, none of the Co1–Co1 pairs at 2.47 Å and all of the Co2–Co2 pairs at 2.48 Å (no moment on V)", "energy_meV_per_magnetic_atom": 162}]}, "structure": {"cell": {"a": 7.494, "c": 3.536}, "sites": [["V", "2a", 0, 0, 0], ["Co", "8h", 0.3314, 0.3314, 0], ["Co", "8i", 0.3357, 0, 0]], "relaxed_in": "r²SCAN", "starting_structure": "a calculated one from the Open Quantum Materials Database"}, "ground_state": {"method": "r²SCAN", "program": "dft", "energy_above_hull_meV_per_atom": 44}, "notes_on_the_results": {"notes": ["By their coarse meshes of k-points, the list's energies can be several meV off.", "The polarisation is averaged over about 0.1 eV, and is negative since it favours the minority spin.", "Spins are parallel out to 2.48 Å, and opposed in all of the Co1–V pairs at 2.51 Å and in all of the Co2–V pairs at 2.52 Å.", "This is the lowest state found from 57 collinear starts. The list's distances and energies, per V or Co atom, are from rougher runs with fewer k-points, on the structure relaxed from parallel spins. Some spins of a parallel start turned over by themselves, so there is no relaxed parallel state to compare with. The list leaves out further states, from +169 up."]}}